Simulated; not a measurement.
{"formula": "CaAgAu", "space_group": "C2/m", "property": "optical response and colour of a metal", "method": {"name": "r²SCAN", "program": "dft", "known_error": "In our tests on 21 metals, its reflectance near 633 nm missed the measured one by 4 percentage points in the median, but by 19 to 28 in copper, TiN and AuAl₂, and in an earlier test by 38 in VN."}, "notes": ["The spectrum is that of independent particles, without local fields or spin–orbit coupling. The free electrons' damping isn't calculated, but taken as 0.1 eV. The transitions between bands are smeared by 0.1 eV, and their lifetimes, which would smooth peaks and dips, are left out.", "A reflectance is a flat surface's at normal incidence, and the colour is that of its mirror reflection in daylight. They and ε are means over polarisations. The film is free-standing and has that mean ε, and the sunlight is AM1.5G. The sphere is far smaller than the wavelength, and a value for a range is a mean over photon energy. The dip is the lowest clear local minimum from 390 to 750 nm, and its place is only rough.", "r²SCAN puts the filled d bands of Ag and Au too high, so any transitions from them begin too low, in a true metal by some tenths of an eV.", "The lowest plasmon is taken as the first energy at which ε₁ rises through zero with an ε₂ under 2, or under 5 if that zero is sharp. The strongest peak of energy loss can lie far higher. Over 8 eV ε₁ often grazes zero, so the plasmon can be many eV wide, and another zero could have counted. Its energy hasn't been tested against measurement."], "caution": "The crystal's structure or ground state is in some doubt; see the notes after the results.", "structure": {"cell": {"a": 10.65, "b": 4.593, "c": 7.155, "beta": 129.22}, "sites": [["Ca", "4i", 0.0471, 0, 0.2998], ["Ag", "4i", 0.3407, 0, 0.9029], ["Au", "4i", 0.3378, 0, 0.3052]], "relaxed_in": "r²SCAN", "starting_structure": "a calculated one from the Open Quantum Materials Database"}, "values": {"unscreened_plasma_energy_of_free_electrons_eV": 5.08, "least_unscreened_plasma_energy_over_polarisations_eV": 4.37, "polarisation_of_plasmon_and_onset": "in the direction in which the crystal conducts best", "lowest_plasmon_eV": 8.44, "interband_onset_eV": null, "reflectance_percent": {"450 nm": 63, "550 nm": 65, "633 nm": 58, "650 nm": 57}, "permittivity_at_633_nm": {"ε1": -5.7, "ε2": 15}, "dip_in_reflectance": {"wavelength_nm": 740, "reflectance_percent": 52}, "interband_ε2": {"0.5 eV": 54, "0.75 eV": 31, "1 eV": 17, "1.25 eV": 14, "1.5 eV": 14, "2 eV": 15, "3 eV": 4.6, "5 eV": 4.8}, "plasmonic_quality_−ε1/ε2_at_633_nm": 0.38, "colour_CIELAB": {"L*": 84, "a*": -5, "b*": 1, "C*": 5}, "sunlight_absorbed_by_an_opaque_piece_percent": 35, "daylight_through_a_10_nm_film_percent": 30, "width_of_hyperbolic_range_eV": 0.0, "absorption_of_a_small_sphere_in_water_um2_per_um3": {"400 to 700 nm": 30, "700 to 1350 nm": 8.1}, "mean_interband_ε2_from_800_to_2500_nm": 23}, "ground_state": {"method": "r²SCAN", "program": "dft", "energy_above_hull_meV_per_atom": 27, "magnetic_order": "none"}, "notes_on_the_results": {"notes": ["The free electrons' plasma energy is 5.08 eV (5.5 along b, 5.3 at 58° from c and 4.4 at 18° from a). The plasmon is given for light polarised in the direction in which the crystal conducts best. That polarisation's ε₁ first rises through zero at 3.53 eV, but with an ε₂ of 3.5 that is too damped to count as a plasmon. With such a loss a zero counts only if its width is under a fifth of its energy, and this one's width is 1.58 eV. The lowest zero that is sharp, or has little loss, is the plasmon at 8.44 eV.", "Up to 8 eV, the mean ε₂ of the transitions between bands has a local peak of 5.6 at 4.5 eV. For light polarised in the direction in which the crystal conducts best, the ε₂ of the transitions between bands is already over 1 at 0.3 eV, the lowest energy that is looked at, so no onset is given. A clear window, in which it stays under 1 just above the plasmon, is looked for only where the plasmon lies under 5 eV.", "At 633 nm, by axis, ε is −15 + 16i at 51° from a, −7.7 + 17i along b and 5.4 + 13i at 11° from c. Depending on the polarisation, the reflectance runs from 41 to 72%, a contrast of 30 points by the unrounded values.", "Between 0.5 and 5 eV, a small sphere of it in water absorbs with its most prominent peak at 3.16 eV, where its cross-section for each volume is 82 μm² per μm³ and ε is −3.3 + 3.4i for the polarisation that absorbs most. The sphere's plasmon needs ε₁ near −3.5 and a small ε₂.", "From 3.53 eV to 5.60 eV, ε₁ is negative for one polarisation and positive for another, and that is the widest of several such stretches. But to count as hyperbolic it has to be larger in size than ε₂ in both, and no such range is 0.05 eV wide. Within that stretch it comes nearest at 3.79 eV, where ε is −1.2 + 4.5i at 10° from c and 1.1 + 4.1i along b.", "The remaining notes are on the crystal's structure and ground state.", "The crystal lies 27 meV per atom above another structure of this formula, one built by analogy with a form of CaAuCd, in space group Pnma."]}, "run_times": {"this_property": ["r²SCAN single point with independent-particle optics (6 atoms, 450 k-points, 98 bands, k·p interpolation between the k-points): 96 s on 4 vCPUs (AMD EPYC)."]}}